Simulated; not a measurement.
{"formula": "HgGa4As4Se", "space_group": "R3m", "property": "band gap", "method": {"name": "HSE06, without phonons or spin–orbit coupling, but for the values that name the coupling", "program": "dft"}, "notes": ["The change that spin–orbit coupling makes to the gap is from HSE06 made self-consistent with it.", "In our tests on 16 gaps under 4 eV, HSE06 with the coupling was 0.2 eV narrower than measured on average, and it can be 1 eV narrower in an ionic crystal."], "values": {"band_gap_eV": 0.99, "gap_type": "direct", "valence_top_at": "Γ", "conduction_bottom_at": "Γ", "least_direct_gap_eV": 0.99, "band_gap_with_spin_orbit_eV": 0.86, "least_direct_gap_with_spin_orbit_eV": 0.86}, "structure": {"cell": {"a": 4.026, "c": 50.367}, "sites": [["Hg", "3a", 0, 0, 0], ["Ga", "3a", 0, 0, 0.1949], ["Ga", "3a", 0, 0, 0.3992], ["Ga", "3a", 0, 0, 0.5925], ["Ga", "3a", 0, 0, 0.7971], ["As", "3a", 0, 0, 0.0503], ["As", "3a", 0, 0, 0.2436], ["As", "3a", 0, 0, 0.4479], ["As", "3a", 0, 0, 0.8457], ["Se", "3a", 0, 0, 0.6403]], "relaxed_in": "r²SCAN+rVV10", "starting_structure": "a calculated one, made by putting other elements into a structure from the Materials Project or the Crystallography Open Database and relaxing it with the learned potential PET-OMat"}, "ground_state": {"method": "r²SCAN+rVV10", "program": "dft", "energy_above_hull_meV_per_atom": 17, "band_gap_eV": 0.56, "band_gap_with_spin_orbit_eV": 0.45, "magnetic_order": "none"}, "notes_on_the_results": {"on_the_method": {"known_error": "In our tests on 27 semiconductors to which it gave under 1 eV, HSE06 missed the measured gap by 0.2 eV on average."}}, "run_times": {"this_property": ["HSE06 single point, 2 runs (10 atoms): 19 s (16 k-points) and 61 s (100 k-points) on 16 vCPUs (AMD EPYC).", "HSE06+SOC single point (10 atoms, 16 k-points): 88 s on 16 vCPUs (AMD EPYC).", "Together these used 45 vCPU-minutes."]}}